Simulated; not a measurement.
{"formula": "Cs2TlVI6", "space_group": "C2/m", "property": "electric field gradients and quadrupole couplings", "method": {"name": "r²SCAN+U+rVV10 (U = 1 eV on V)", "program": "dft", "known_error": "In our tests on 74 crystals, none a known magnet or with a U, 83 quadrupole couplings lay typically 10% from the measured ones, but small ones can be far off, and in four salts with nearly degenerate d orbitals Fe's Mössbauer splittings were mostly 1.6 to 3 times too large."}, "notes": ["The gradients are for atoms at rest. Vzz is the tensor's principal value of largest size. A coupling is the size of eQVzz/h, for the isotope's tabulated quadrupole moment Q (Stone, IAEA, INDC(NDS)-0833, 2021). A site's number counts its element's sites in the structure's order.", "Spin–orbit coupling is left out, which can move the gradients at and beside Tl and I. In our tests it moved some heavy elements' by next to nothing, and Bi's in Bi₂Se₃ by over half.", "We haven't compared a gradient at Tl with measurement, so the known error doesn't cover it.", "The gradients are those of the magnetic state, whose order, uneven filling of the orbitals or slight distortion can give a site a gradient or an asymmetry that the structure's symmetry forbids. Where it makes a site's atoms differ, the largest is given. An NQR line leaves out the hyperfine field of that order, which would split it.", "The remaining notes are on the crystal's structure and ground state.", "In our tests on five chlorides and bromides, the gap in r²SCAN with a U was up to 1.5 eV too narrow.", "With spin–orbit coupling a gap in r²SCAN+U+rVV10 is usually too narrow, so it needn't be nearer the real one than the gap without.", "r²SCAN+U+rVV10 can choose the wrong magnetic order, or give one to a crystal that really has none.", "With a U, an order of the d orbitals can distort a crystal far more than it really does."], "caution": "Some of these results are doubtful; see the notes after them.", "values": {"sites": {"Cs": {"Vzz_1e21_V_per_m2": -1.32, "asymmetry": 0.98, "isotope": "133Cs", "quadrupole_coupling_size_MHz": 0.109, "highest_NQR_line_MHz": 0.021}, "Tl": {"Vzz_1e21_V_per_m2": 2.22, "asymmetry": 0.81}, "V": {"Vzz_1e21_V_per_m2": 7.02, "asymmetry": 0.0, "isotope": "51V", "quadrupole_coupling_size_MHz": 8.83, "highest_NQR_line_MHz": 1.89}, "I1": {"Vzz_1e21_V_per_m2": 34.7, "asymmetry": 0.09, "Vzz_axis": "towards a neighbouring V", "isotope": "127I", "quadrupole_coupling_size_MHz": 577, "highest_NQR_line_MHz": 173}, "I2": {"Vzz_1e21_V_per_m2": 34.4, "asymmetry": 0.13, "Vzz_axis": "towards a neighbouring V", "isotope": "127I", "quadrupole_coupling_size_MHz": 572, "highest_NQR_line_MHz": 171}}}, "structure": {"cell": {"a": 14.587, "b": 8.345, "c": 8.747, "beta": 125.03}, "sites": [["Cs", "4i", 0.2492, 0, 0.7496], ["Tl", "2a", 0, 0, 0], ["V", "2d", 0, 0.5, 0.5], ["I", "4i", 0.2727, 0, 0.2133], ["I", "8j", 0.0334, 0.2642, 0.311]], "relaxed_in": "r²SCAN+U+rVV10 (U = 1 eV on V)", "starting_structure": "a calculated one from the Alexandria database"}, "ground_state": {"method": "r²SCAN+U+rVV10", "program": "dft", "energy_above_hull_meV_per_atom": 38, "magnetic_order": "antiferromagnetic"}, "notes_on_the_results": {"notes": ["By Löwdin's projections, I1's p orbital along the axis of Vzz holds 1.63 electrons, and the two across it 1.86 each on average; I2's p orbital along the axis of Vzz holds 1.63 electrons, and the two across it 1.86 each on average. These counts move charge from anions to cations, so they compare only between sites with like neighbours, and to about 0.03 electron. In our tests such counts followed large changes of a gradient, but not always those of about 10%.", "Where the asymmetry is near 1, Vzz's sign and axis say little.", "The remaining notes are on the crystal's structure and ground state.", "The crystal's relaxation began in space group Fm-3m with 10 atoms in the primitive cell, and didn't keep that symmetry.", "The electrons with a U may settle in several states, and this is the lowest that a search found in this cell.", "The ground state's band edges weren't searched for again with spin–orbit coupling, so its gap with that may be too wide."]}, "run_times": {"this_property": ["r²SCAN+U+rVV10 single point with electric field gradients (20 atoms, 60 k-points, spin-polarised): 3.3 min on 16 vCPUs (Intel Xeon).", "r²SCAN+U+rVV10 single point (20 atoms, 60 k-points, spin-polarised): 2.6 min on 16 vCPUs (Intel Xeon).", "Together these used 95 vCPU-minutes."]}}